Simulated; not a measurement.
{"formula": "SrCl2", "space_group": "Fm-3m", "property": "the optical frequencies, with the atoms that move in each", "method": {"name": "lattice dynamics at Γ, starting from the crystal as relaxed in rev-vdW-DF2", "program": "VASP 6.6.1", "run_in": "rev-vdW-DF2", "as_run": ["VASP calculated the vibrations at Γ from displacements in rev-vdW-DF2, for the relaxed crystal."], "in_general": "The harmonic frequencies at the zone centre of the primitive cell are calculated in the ground state's own method and magnetic order, for a metal or an insulator. They leave out the longitudinal shift, anharmonicity and the rest of the zone, so they can't show that a crystal is stable. Against 15 or more crystals' measurements, r²SCAN's and HSE06's highest frequency was typically 2 or 3% off, more if soft. Our DFT code gives the force constants, or VASP the forces on displaced atoms, from which our own scripts take them. The scripts impose the crystal's symmetry and the acoustic sum rule, and find the modes."}, "notes": ["VASP calculated the vibrations at Γ from displacements in rev-vdW-DF2, for the relaxed crystal."], "values": {"lowest_optical_vibration_at_Γ_in_cm⁻¹": 142, "highest_vibration_at_Γ_without_the_longitudinal_shift_in_cm⁻¹": 184}, "structure": {"cell": {"a": 6.959}, "sites": [["Sr", "4a", 0, 0, 0], ["Cl", "8c", 0.25, 0.25, 0.25]], "relaxed_in": "rev-vdW-DF2", "starting_structure": "a measured one from the Crystallography Open Database"}, "notes_on_the_results": {"notes": ["Optical vibrations at Γ in cm⁻¹, each with the element that has the largest share of its kinetic energy: 142 (×3, 55% Cl), 184 (×3, 100% Cl). In a polar crystal these are the transverse frequencies.", "Each element's frequency in cm⁻¹, if one of its atoms moved in every primitive cell, all in step, with the other atoms held, as a root mean square over sites and directions: Sr 95 and Cl 150. The root mean square of all the frequencies at Γ, with the three acoustic ones as zero, is 134 cm⁻¹."]}, "run_times": {"this_calculation": ["VASP, rev-vdW-DF2 forces in one displaced cell for Γ phonons, 2 runs (3 atoms, 5×5×5 k-mesh): 32 to 66 s each on 16 vCPUs (AMD EPYC)."]}}